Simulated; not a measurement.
{"formula": "CsK2RhCl6", "space_group": "Pmmn", "property": "Bader charges", "method": {"name": "r²SCAN+rVV10, with Bader's analysis of the density", "program": "our DFT code", "known_error": "In our tests on over 100 crystals, our DFT code's and VASP's mean charges of an element differed by 0.01 e in the median, and by about 0.3 e at most, in perchlorates, where our DFT code's match a calculation with all the electrons."}, "notes": ["A Bader charge is not an oxidation state: in a salt it's usually smaller, and in an alloy it also counts how the atoms share the space.", "Our own script averages the atoms' charges, and gives any maximum of the density on a bond between two like atoms of a non-metal or metalloid to those atoms.", "The remaining notes are on the crystal's structure and ground state.", "In our tests on compounds of Rh, Ir, Pd, Pt or Au with oxygen or a halogen, the gap in r²SCAN+rVV10 was typically 30 to 50% narrower than HSE06's, which may itself be too wide."], "values": {"mean_charges_e": {"Cs": 0.89, "K": 0.88, "Rh": 1.03, "Cl": -0.61}, "mean_basin_volumes_Å3": {"Cs": 37.5, "K": 21.5, "Rh": 13.1, "Cl": 30.7}}, "structure": {"origin_choice": 2, "cell": {"a": 6.855, "b": 10.591, "c": 9.098}, "sites": [["Cs", "2a", 0.25, 0.25, 0.1586], ["K", "4e", 0.25, 0.0523, 0.6531], ["Rh", "2b", 0.25, 0.75, 0.333], ["Cl", "4e", 0.25, 0.5285, 0.3295], ["Cl", "4f", 0.5062, 0.25, 0.8478], ["Cl", "4f", 0.514, 0.25, 0.4784]], "relaxed_in": "r²SCAN+rVV10", "starting_structure": "a calculated one from the Alexandria database"}, "ground_state": {"method": "r²SCAN+rVV10", "program": "our DFT code", "energy_above_hull_meV_per_atom": 75, "magnetic_order": "none"}, "notes_on_the_results": {"notes": ["The basins leave out 16% of the cell, where the density is under 0.001 electrons per bohr³."]}, "run_times": {"this_property": ["Our DFT code, r²SCAN+rVV10 single point with Bader charges (20 atoms, 60 k-points): 24 s on 16 vCPUs (Intel Xeon)."]}}